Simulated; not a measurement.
{"formula": "Co3GaAl2", "space_group": "P4/mmm", "property": "shifts of the vibrations at Γ with pressure", "method": {"name": "harmonic modes at Γ, from force constants by displacements in r²SCAN, in cells with 2% less and more volume, with the shape and atoms relaxed, in the same magnetic order", "program": "The DFT code, with our own scripts for the modes and their slopes", "known_error": "In our only test on a metal, Sb, the slope was nearly twice the measured one, while in 14 insulators without moments, half of 62 measured slopes, all under 10 cm⁻¹ per GPa, were met within 0.4."}, "notes": ["A Grüneisen parameter is −d ln ν/d ln V, and a slope is that times the frequency over the bulk modulus, both at zero pressure and 0 K.", "In our tests, two codes' Grüneisen parameters differed by up to 0.15 for lines above 170 cm⁻¹, and mostly by up to 0.4 for those from 90 to 150, and none under 90 was compared. For a line near 90 cm⁻¹ that pressure softens fast, they were −5.9 and −4.4.", "In our tests on 20 non-magnetic metals in r²SCAN, 1.5 times the k-points along each axis changed the highest line's Grüneisen parameter by 3% or less in 18, and by 10 and 14% in the other two.", "The magnetic order lowers the symmetry, and so splits some lines. Their means are given.", "The k-points can move a metal's low modes far: in our tests a denser mesh raised one by half in one metal, and made a large imaginary one real in another.", "The remaining notes are on the crystal's structure and ground state.", "r²SCAN can give a metal moments that are too large, or that the real one lacks, and can choose the wrong order."], "caution": "Some of these results are doubtful; see the notes after them.", "values": {"highest_mode_slope_cm-1_per_GPa": 3.8, "highest_mode_gruneisen_parameter": 1.57, "least_gruneisen_parameter_of_modes_from_50_cm-1": 1.5, "modes": [{"frequency_cm-1": 156, "symmetry": "Eu", "allowed_in": "infrared", "gruneisen_parameter": 1.5, "slope_cm-1_per_GPa": 1.4, "kinetic_energy_and_motion": "Co 52%, Ga 37%"}, {"frequency_cm-1": 166, "symmetry": "Eg", "allowed_in": "Raman", "gruneisen_parameter": 1.8, "slope_cm-1_per_GPa": 1.7, "kinetic_energy_and_motion": "Co 85%"}, {"frequency_cm-1": 214, "symmetry": "A2u", "allowed_in": "infrared", "gruneisen_parameter": 1.7, "slope_cm-1_per_GPa": 2.1, "kinetic_energy_and_motion": "Co 62%, Ga 34%"}, {"frequency_cm-1": 226, "symmetry": "A1g", "allowed_in": "Raman", "gruneisen_parameter": 1.73, "slope_cm-1_per_GPa": 2.2, "kinetic_energy_and_motion": "Co 94%"}, {"frequency_cm-1": 235, "symmetry": "Eu", "allowed_in": "infrared", "gruneisen_parameter": 1.86, "slope_cm-1_per_GPa": 2.5, "kinetic_energy_and_motion": "Co 60%, Ga 39%"}, {"frequency_cm-1": 271, "symmetry": "A2u", "allowed_in": "infrared", "gruneisen_parameter": 1.8, "slope_cm-1_per_GPa": 2.8, "kinetic_energy_and_motion": "Co 59%, Ga 38%"}, {"frequency_cm-1": 310, "symmetry": "Eg", "allowed_in": "Raman", "gruneisen_parameter": 1.6, "slope_cm-1_per_GPa": 2.8, "kinetic_energy_and_motion": "Al 85%"}, {"frequency_cm-1": 333, "symmetry": "Eu", "allowed_in": "infrared", "gruneisen_parameter": 1.66, "slope_cm-1_per_GPa": 3.2, "kinetic_energy_and_motion": "Al 70%, Co 29%"}, {"frequency_cm-1": 363, "symmetry": "A2u", "allowed_in": "infrared", "gruneisen_parameter": 1.68, "slope_cm-1_per_GPa": 3.5, "kinetic_energy_and_motion": "Al 75%, Co 20%"}, {"frequency_cm-1": 416, "symmetry": "A1g", "allowed_in": "Raman", "gruneisen_parameter": 1.57, "slope_cm-1_per_GPa": 3.8, "kinetic_energy_and_motion": "Al 94%"}], "bulk_modulus_GPa": 174, "percent_change_of_axes_for_1_percent_of_volume": {"a": 0.35, "c": 0.29}}, "structure": {"cell": {"a": 2.858, "c": 8.432}, "sites": [["Co", "1a", 0, 0, 0], ["Co", "2g", 0, 0, 0.3333], ["Ga", "1d", 0.5, 0.5, 0.5], ["Al", "2h", 0.5, 0.5, 0.1656]], "relaxed_in": "r²SCAN", "starting_structure": "a calculated one from the Alexandria database"}, "ground_state": {"method": "r²SCAN", "program": "dft", "energy_above_hull_meV_per_atom": 0, "magnetic_order": "antiferromagnetic"}, "notes_on_the_results": {"notes": ["If it's really a metal, free electrons largely hide the infrared lines.", "A separate calculation of its harmonic spectrum, by frozen waves, found no imaginary mode at its own wavevectors.", "The remaining notes are on the crystal's structure and ground state.", "In its magnetic order, a distortion strains the crystal by up to 1.6%, which is averaged out in the structure that is given."]}, "run_times": {"this_property": ["r²SCAN relaxation in a fixed cell, 6 runs (12 atoms, 648 k-points, spin-polarised): from 18 s (1 step) to 30 s (4 steps) on 16 vCPUs (AMD EPYC), summing to 2.4 min.", "r²SCAN finite-difference Γ-point phonons with their ground state, 3 runs (12 atoms, 648 k-points, spin-polarised): 10 to 12 min each on 16 vCPUs (AMD EPYC), summing to 32 min.", "Together these used 9.2 vCPU-hours."]}}